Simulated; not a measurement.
{"property": "XPS core-level shifts at a defect", "host": "α-quartz SiO₂", "formula": "SiO2", "space_group": "P3_221", "defect": "P on a site of Si next to an interstitial H", "symbol": "P_Si–H_i(0)", "charge": 0, "series": ["Core-level shifts of P in α-quartz SiO₂", "Core-level shifts of the host's atoms around a guest on a site of Si next to an interstitial H in α-quartz SiO₂"], "method": "Every value is calculated by DFT, and not measured, in the plane-wave PAW program VASP 6.6.1. The cell has 144 sites, on a lattice from r²SCAN in our DFT code, with one mean-value k-point, a cutoff of 410 eV and the PAW files H, O, P_GW and Si_GW. The start is the lowest state of this charge in an earlier search of many sites, shapes and spins, in r²SCAN and HSE06. Its relaxation is in the meta-GGA r²SCAN, as a closed shell. That state's bonds, charges and core levels are used to choose at most three atoms, within 5.5 Å of the defect. On that structure, r²SCAN, the screened hybrid HSE06 and the GGA PBEsol give each one's binding energy as the difference of two total energies (ΔSCF), without and with a whole core hole. Its electron leaves the cell, the valence electrons relax, and the atoms and the other core electrons are held. The hole has no spin, and there is no spin–orbit coupling. Such an energy holds a constant of the PAW file, so only its shift is given, from a reference in the same supercell. Our own code aligns each cell with the perfect one by its far atoms' core levels, and takes out the potential of a charged defect's images, as Kumagai and Oba's point charges (Phys. Rev. B 89, 195205) in the crystal's calculated static permittivity. Bader charges are from critic2, with the smooth valence density summed in the whole density's basins, so they can differ from all-electron ones. The warm-ups start from neutral atoms' density, which in a charged cell draws a harmless warning from VASP's mixer (BRMIX).", "definitions": "A positive shift is to a higher binding energy. It's that between two peaks of one sample, with one Fermi level, in the limit of few defects. A defect that moves the Fermi level also moves all the peaks together, which isn't counted. A charged defect's own potential is counted, with no screening by free carriers or by a nearby defect of the other sign. The initial-state part is from the Kohn–Sham core level in the ground state, and the screening part is the rest, which is negative where the electrons screen the hole better than at the reference. The final state is the one that an SCF with a closed shell reached, and there are no satellites, widths or intensities. Few atoms lie beside a dilute defect, so a shift doesn't show that its peak could be seen. A small v is a vacancy.", "lab_check": "This method missed its lab check, whose mark was a mean miss of 25%. On 36 shifts of a host's atom with one or two known bonds changed, r²SCAN's mean miss was 0.63 eV, or 56% of the measured shifts' mean size (59% in HSE06 and 52% in PBEsol). Of the 34 that were measured at 0.3 eV or more, it gave 33 the right sign and 1 almost no shift, but it gave the smaller shift of Si–H in silicon the wrong sign. All are lines of O, C, Si, Ge or As, so no metal's line was checked, and none was measured at a lone defect in a bulk crystal. They are of the same bond at a surface, at an interface or in a film, where its strain, screening and charge differ. Our shift was too large in 13 of the 14 where our defect was charged (mostly O–H), and too small in 15 of the 22 where it was neutral. On 6 shifts between two forms of a guest, mostly in heavily doped or implanted samples, r²SCAN's mean miss was 2.55 eV (89%), with every sign right. Most of that miss is from two shifts in SiO₂ between forms of opposite charge, which it made about 2.5 times too large.", "known_error": "In our tests in r²SCAN, a cell about twice as large moved 35 shifts at 16 charged defects by a mean 0.02 eV (1.5% of their mean size) and at most 0.08, and 12 shifts at 6 neutral ones by a mean 0.04 eV (6%) and at most 0.15, at a deep defect in silicon. A cutoff of 600 eV with harder PAW files for the light elements moved 20 shifts by a mean 0.01 eV (0.7%). Like atoms' core levels in the perfect cells differ by up to 0.04 eV, and mostly by under 0.01, so a shift of under 0.1 eV means little. Searching 61 defects again, with three times the random moves, found a lower state at 7 of their 183 stable charges (4%).", "notes": ["H has no core level.", "In our tests on a few gas molecules, the frozen core of this PAW file for P made P 2p shifts about 8% larger than all-electron ΔSCF's in PySCF."], "lines": [{"line": "P 2p", "atom": "P1", "which": "the defect's own P", "neighbours_in_r²SCAN": "1 H at 1.40 Å and 4 O at 1.59 to 1.67 Å", "Bader_charge_in_r²SCAN_e": 3.58, "against": "the line of P_Si(+1) in the same crystal", "shift_eV": {"r²SCAN": -2.66, "HSE06": -2.66, "PBEsol": -2.56}, "agreement_between_methods": "The three methods agree on the sign. They span 0.10 eV, or 4% of their mean size.", "parts_in_r²SCAN_eV": {"initial_state": -2.34, "screening": -0.32}, "alignment_and_images_included_in_r²SCAN_eV": -0.73, "reference_sites_in_r²SCAN": [{"neighbours": "4 O at 1.53 Å", "Bader_charge_e": 3.82}]}, {"line": "O 1s", "atom": "O6", "which": "the O whose bonds the defect changes most, or one of several such, which is on or near a site of its own, 1.7 Å from the nearest part of the defect", "neighbours_in_r²SCAN": "1 Si at 1.61 Å and 1 P at 1.67 Å", "Bader_charge_in_r²SCAN_e": -1.57, "against": "the line of O in the perfect crystal", "shift_eV": {"r²SCAN": -0.56, "HSE06": -0.55, "PBEsol": -0.51}, "agreement_between_methods": "The three methods agree on the sign. They span 0.05 eV, or 9% of their mean size.", "parts_in_r²SCAN_eV": {"initial_state": -0.37, "screening": -0.19}, "alignment_and_images_included_in_r²SCAN_eV": 0.0, "reference_sites_in_r²SCAN": [{"neighbours": "2 Si at 1.61 to 1.62 Å", "Bader_charge_e": -1.62}]}, {"line": "O 1s", "atom": "O5", "which": "of the O at and around the defect, the one with the largest positive initial-state shift, which is on or near a site of its own, 1.6 Å from the nearest part of the defect", "neighbours_in_r²SCAN": "1 P at 1.63 Å and 1 Si at 1.64 Å", "Bader_charge_in_r²SCAN_e": -1.56, "against": "the line of O in the perfect crystal", "shift_eV": {"r²SCAN": 0.0, "HSE06": 0.01, "PBEsol": -0.01}, "agreement_between_methods": "The three methods agree that it's within 0.1 eV of zero. They span 0.02 eV.", "parts_in_r²SCAN_eV": {"initial_state": 0.35, "screening": -0.35}, "alignment_and_images_included_in_r²SCAN_eV": 0.0, "reference_sites_in_r²SCAN": [{"neighbours": "2 Si at 1.61 to 1.62 Å", "Bader_charge_e": -1.62}]}], "structure_in_r²SCAN": {"shape": "One P lies 0.40 Å from a 4-fold site of Si, with 1 H at 1.40 Å and 4 O at 1.59 to 1.67 Å. One H lies between the sites, with 1 P at 1.40 Å and 5 O at 2.06 to 2.42 Å. Those two atoms are 1.40 Å apart.", "largest_force_eV_per_Å": 0.02, "triplet_above_the_closed_shell_at_this_structure_and_k_point_eV": 6.66, "nearest_and_most_shifted_atoms": {"columns": "atom, x, y and z (Å from the defect's middle), Bader charge (e), and initial-state shift (eV; O 1s, P 2p and Si 2p) from its own site in the perfect crystal, or for one of the defect's own atoms from its reference", "rows": ["P1 -0.197 0.624 -0.248 +3.58 -2.34", "H2 0.197 -0.624 0.248 -0.55 –", "O3 -1.428 0.541 0.762 -1.58 +0.19", "O4 1.122 1.328 0.353 -1.56 +0.34", "O5 -0.165 -0.007 -1.753 -1.56 +0.35", "O6 -0.712 2.078 -0.880 -1.57 -0.37", "O7 1.636 -1.894 -1.114 -1.61 +0.11", "O8 1.695 -0.629 2.150 -1.61 +0.06", "Si9 0.719 -1.279 -2.293 +3.22 +0.11", "Si10 2.163 0.769 1.498 +3.23 +0.12", "O11 -1.309 -3.008 0.299 -1.62 +0.02", "O12 -0.169 -2.427 2.615 -1.62 +0.03", "Si13 -1.603 2.794 -2.021 +3.23 -0.08", "Si14 -2.871 0.789 1.417 +3.23 +0.03", "Si15 0.752 -1.287 3.291 +3.23 +0.07", "Si16 -0.280 -3.527 1.434 +3.23 +0.03", "O17 -2.595 1.745 -2.747 -1.62 -0.17", "O18 -2.531 3.944 -1.363 -1.62 -0.17"]}, "references": {"P_Si(+1)": "One P lies on a 4-fold site of Si, with 4 O at 1.53 Å."}, "primitive_cell_Å": ["4.9192 0.0000 0.0000", "-2.4596 4.2602 0.0000", "0.0000 0.0000 5.4160"], "supercell_matrix": [[-2, 1, 0], [-2, -3, 0], [2, 1, 2]], "nearest_image_Å": 13}, "run_times": ["r²SCAN relaxation in VASP, with core levels and a triplet's single point (145 atoms): 802 s on 16 vCPUs (AMD EPYC).", "r²SCAN relaxation of the perfect cell in VASP, with core levels and Bader charges (144 atoms): 271 s on 16 vCPUs (Intel Xeon).", "r²SCAN relaxation in VASP, with core levels, a triplet's single point and Bader charges (144 atoms): 1,030 s on 16 vCPUs (AMD EPYC).", "r²SCAN single point in VASP, and its Bader charges in critic2, 3 runs (144 to 145 atoms): 191 to 295 s each on 16 vCPUs (AMD EPYC, Intel Xeon).", "r²SCAN single points without a core hole and with each, in VASP, from a semilocal warm-up, 3 runs (144 to 145 atoms): 248 to 675 s each on 16 vCPUs (AMD EPYC).", "HSE06 single point without a core hole, in VASP, from a semilocal warm-up, 3 runs (144 to 145 atoms): 470 to 738 s each on 16 vCPUs (AMD EPYC).", "HSE06 single point with a core hole, in VASP, from a semilocal warm-up, 5 runs (144 to 145 atoms): 512 to 1,044 s each on 16 vCPUs (AMD EPYC).", "PBEsol single points without a core hole and with each, in VASP, from a semilocal warm-up, 3 runs (144 to 145 atoms): 157 to 343 s each on 16 vCPUs (AMD EPYC).", "PBEsol single point without a core hole, in VASP, from a semilocal warm-up (144 atoms): 74 s on 16 vCPUs (Intel Xeon)."]}